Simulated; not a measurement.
{"formula": "K2ReBr4F2", "space_group": "C2/m", "property": "relaxed structure and formation energy", "method": {"name": "r²SCAN+rVV10", "program": "dft"}, "notes": ["The values with spin–orbit coupling rest on a further run, with no atom moved and the spins started along c. All the others leave it out.", "The hull is built from a list of measured and predicted phases of these elements, in the same method. Most of those were relaxed by a learned potential and then loosely by DFT, which in a few left the potential's cell as it was.", "In our tests the cohesive energies of 22 transition metals missed by 0.4 eV per atom on average, and a compound carries its elements' errors in proportion.", "The formation energy is relative to bcc K, hcp Re, solid Br₂ and F₂ molecules.", "Our list of phases has no other structure of this formula, so none was compared.", "Its gap is called direct or indirect in the zone of the magnetic cell, which is twice as large as the crystal's primitive cell and folds its bands.", "Without a U, the gap in r²SCAN+rVV10 of a compound with moments on an open d shell can be several times too narrow.", "With spin–orbit coupling a gap in r²SCAN+rVV10 is usually too narrow, so it needn't be nearer the real one than the gap without.", "The magnetic orders were compared without spin–orbit coupling, which is strong on Re, and can change which is lowest.", "r²SCAN+rVV10 can choose the wrong magnetic order, or give one to a crystal that really has none."], "structure": {"cell": {"a": 11.483, "b": 7.237, "c": 7.136, "beta": 127.9}, "sites": [["K", "4i", 0.2517, 0, 0.8116], ["Re", "2a", 0, 0, 0], ["Br", "8j", 0.037, 0.2459, 0.2817], ["F", "4i", 0.2098, 0, 0.1425]], "relaxed_in": "r²SCAN+rVV10", "before_relaxation": {"source": "a calculated one from the Alexandria database", "space_group": "C2/m", "cell": {"a": 12.05, "b": 7.473, "c": 7.187, "beta": 126.09}, "sites": [["K", "4i", 0.2532, 0, 0.808], ["Re", "2a", 0, 0, 0], ["Br", "8j", 0.0416, 0.2409, 0.2829], ["F", "4i", 0.1963, 0, 0.118]]}}, "values": {"formation_energy_eV_per_atom": -1.686, "energy_above_hull_meV_per_atom": 33, "cohesive_energy_eV_per_atom": 3.63, "band_gap_eV": 1.55, "gap_is_direct": false, "least_direct_gap_eV": 1.6, "density_g_per_cm3": 4.41, "volume_Å3_per_atom": 26.0, "magnetic_order": "antiferromagnetic", "kind_of_order_is_decided_in_this_method": true, "net_moment_μB_per_formula_unit": 0.0, "formation_energy_with_spin_orbit_eV_per_atom": -1.676, "band_gap_with_spin_orbit_eV": 1.44, "dimensions_of_bonding": 3, "is_polar": false, "nearest_neighbours_Å": {"Re–F": 1.96, "Re–Br": 2.52, "K–F": 2.68}, "neighbours": {"K": "1 F at 2.68 Å and 8 Br at 3.42 to 3.48 Å", "Re": "2 F at 1.96 Å (180° apart) and 4 Br at 2.52 Å [ReF₂Br₄ octahedron]", "Br": "1 Re at 2.52 Å and 4 K at 3.42 to 3.48 Å", "F": "1 Re at 1.96 Å and 1 K at 2.68 Å"}, "shortest_distances_of_other_pairs_Å": {"K–Re": 3.86}, "lowest_mixture_of_other_formulas": [{"formula": "K2ReBr6", "space_group": "C2/m", "share_of_atoms": 0.667, "formation_energy_eV_per_atom": -1.178, "structure_is_from": "OQMD"}, {"formula": "K2ReF6", "space_group": "P-3m1", "share_of_atoms": 0.333, "formation_energy_eV_per_atom": -2.801, "structure_is_from": "the Materials Project"}], "energy_above_that_mixture_meV_per_atom": 33}, "notes_on_the_results": {"notes": ["DFT reaches this structure both by itself and after a learned potential has taken the relaxation's first steps. No distortion of lower symmetry was looked for, except any that an order of spins or orbitals brings, so the crystal may be unstable against one."], "on_the_method": {"known_error": "On compounds with a large volume per atom in our tests, it missed measured formation enthalpies by 0.06 eV per atom and volumes by 1.7% on average. Its competing phases and elements may have used any of our builds. Put on one zero, their energies agreed within 0.13 meV per atom in nine of ten, but about one magnetic run in fifty ended in another state."}}, "run_times": {"relaxation_and_ground_state": ["The learned potential PET-MAD, first guess at the structure, which DFT may not use (9 atoms): 9 s on 4 vCPUs (AMD EPYC).", "r²SCAN+rVV10 single point, 13 runs: from 5 s (9 atoms, 3×3×3 k-mesh, light settings) to 19 s (9 atoms, 4×4×4 k-mesh, spin-polarised, light settings) on 4 vCPUs (Intel Xeon), summing to 2.7 min.", "r²SCAN+rVV10 single point, 8 runs (spin-polarised): from 5 s (18 atoms, 18 k-points, light settings) to 15 s (18 atoms, 96 k-points) on 16 vCPUs, summing to 67 s.", "r²SCAN+rVV10 relaxation, 5 runs (spin-polarised): from 4 s (9 atoms, 3×3×3 k-mesh, 2 steps) to 12 s (18 atoms, 24 k-points, 7 steps) on 16 vCPUs, summing to 38 s.", "r²SCAN+rVV10 single point with band energies, 3 runs (18 atoms, spin-polarised): from 20 s (18 k-points, bands at 13 k-points) to 42 s (96 k-points, bands at 89 k-points) on 16 vCPUs (Intel Xeon), summing to 89 s.", "r²SCAN+rVV10+SOC single point with band energies, 2 runs (18 atoms, 18 k-points): 30 s (bands at 13 k-points) and 32 s (with a search for the band edges over many further k-points) on 16 vCPUs (Intel Xeon).", "Together these used 80 vCPU-minutes."]}}